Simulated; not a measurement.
{"formula": "Rb2MnF6", "space_group": "P6_3mc", "property": "orbital make-up of the electronic states", "method": {"name": "r²SCAN+U (U = 1.7 eV on Mn), with Löwdin's projections of the states", "program": "our DFT code", "known_error": "In our tests on eleven compounds of Cr to Ni, VASP's U, which acts on other orbitals than our DFT code's, gave the d states 1 to 9 points more of the valence edge, in one made the lowest empty state another band's, and moved the d states' centre up by up to 0.4 eV and the anion's p down by up to 0.6 in the five where those were compared, while another choice of orbitals often changes a share by 10 to 60% of itself."}, "notes": ["Our DFT code projects the states on free atoms' orbitals, made orthogonal by Löwdin's method, and our own script averages over energy, so counts and shares are approximate.", "A shell's centre is the mean energy of the middle 80% of its filled states, over all its element's atoms, and its marks are the means around their 10% and 90% points. Its count includes its share of the bonds, so a formally empty shell has one too.", "What a shell has below the lowest energy that is counted, as in the 2s bands of N, O and F, is left out, so its count can be short.", "Energies are from the valence-band top, and states are counted down to −12 eV, or −17 for Rb 4p. A shell may have gaps between its marks, so its centre is a mean and needn't be a level. Weight in a distant band can pull a mark far out, and the centre too.", "The U lowers the filled states of the shell that it acts on and raises the empty ones, so these figures depend on its size.", "The shares of the highest filled and the lowest empty state are means over any states that are degenerate with them. Those within 0.3 eV can differ, since a flatter band nearby can outweigh that state.", "The rest of the states lies in shells that aren't named, such as most elements' outer s, or in no orbital, as between the atoms. Most metals' empty p shells aren't projected on, so their neighbours' counts and shares take in part of that weight.", "These states are calculated without spin–orbit coupling, which would split Rb 4p.", "The remaining notes are on the crystal's structure and ground state.", "In our tests on five chlorides and bromides, the gap in r²SCAN with a U was up to 1.5 eV too narrow. We have tested no fluoride, whose gap may be several eV too narrow.", "r²SCAN+U can choose the wrong magnetic order, or give one to a crystal that really has none."], "caution": "The crystal's structure or ground state is in some doubt; see the notes after the results.", "values": {"filled_shells": {"Rb 4p": {"electrons_per_atom": 6.0, "centre_eV": -6.54, "lower_mark_eV": -6.7, "upper_mark_eV": -6.1}, "Mn 3d": {"electrons_per_atom": 4.6, "centre_eV": -3.01, "lower_mark_eV": -4.2, "upper_mark_eV": -0.1}, "F 2p": {"electrons_per_atom": 5.6, "centre_eV": -1.51, "lower_mark_eV": -3.5, "upper_mark_eV": -0.3}}, "shares_within_0.3_eV_of_the_valence_band_top_percent": {"F 2p": 72, "Mn 3d": 26, "the rest": 2}, "shares_within_0.3_eV_of_the_conduction_band_bottom_percent": {"Mn 3d": 58, "F 2p": 38, "the rest": 4}, "shares_of_the_highest_filled_state_percent": {"F 2p": 63, "Mn 3d": 35, "the rest": 2}, "shares_of_the_lowest_empty_state_percent": {"Mn 3d": 59, "F 2p": 36, "the rest": 5}, "other_spins_edge_below_the_valence_band_top_eV": 0.22, "other_spins_edge_above_the_conduction_band_bottom_eV": 0.66, "top_and_bottom_have_opposite_spins": false}, "structure": {"cell": {"a": 5.91, "c": 9.6}, "sites": [["Rb", "2a", 0, 0, 0], ["Rb", "2b", "1/3", "2/3", 0.2257], ["Mn", "2b", "1/3", "2/3", 0.8437], ["F", "6c", 0.1857, 0.8143, 0.7387], ["F", "6c", 0.477, 0.523, 0.9543]], "relaxed_in": "r²SCAN+U (U = 1.7 eV on Mn)", "starting_structure": "a measured one from the Crystallography Open Database"}, "ground_state": {"method": "r²SCAN+U", "program": "our DFT code", "energy_above_hull_meV_per_atom": 0, "magnetic_order": "ferromagnetic", "kind_of_order_is_decided_in_this_method": false}, "notes_on_the_results": {"notes": ["The highest energy at which Rb 4p holds most of the states is −6.31 eV, and the next band begins 2.00 eV above that.", "The remaining notes are on the crystal's structure and ground state.", "The magnetic order is undecided, since the lowest states are too close to rank with confidence."]}, "run_times": {"this_property": ["Our DFT code, r²SCAN+U single point with density of states (18 atoms, 75 k-points, 726-point k-mesh for the density of states, spin-polarised): 48 s on 16 vCPUs (AMD EPYC)."]}}